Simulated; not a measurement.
{"formula": "Fr2SnAs2S6", "space_group": "P-3m1", "property": "Mössbauer parameters", "of": {"nucleus": "119Sn"}, "method": {"name": "r²SCAN+rVV10", "program": "dft", "known_error": "In our tests its isomer shifts missed 27 measured ones by 0.12 mm/s on average, and its splittings were typically a quarter off, and too large for tin(II)."}, "notes": ["The parameters are for atoms at rest. Velocities are for the γ ray of 23.87 keV. The splitting has the sign of eQVzz, for the excited level's tabulated quadrupole moment Q of −132 mb (Stone, IAEA, INDC(NDS)-0833, 2021).", "The isomer shift is against CaSnO₃ or SnO₂, from the density at the nucleus by a straight line that is fitted to the measured shifts of 27 sites. How well it ranks similar crystals hasn't been tested.", "Spin–orbit coupling is left out, which can move the gradients at and beside Sn. In our tests it moved some heavy elements' by next to nothing, and Bi's in Bi₂Se₃ by over half.", "The remaining notes are on the crystal's structure and ground state.", "Nearly all the compounds of Fr from which the hull is built are copies of like elements' compounds, so a missing competing phase is likelier than usual."], "caution": "The crystal's structure or ground state is in some doubt; see the notes after the results.", "structure": {"cell": {"a": 6.795, "c": 7.975}, "sites": [["Fr", "2d", "1/3", "2/3", 0.3933], ["Sn", "1a", 0, 0, 0], ["As", "2d", "1/3", "2/3", 0.932], ["S", "6i", 0.1677, 0.8323, 0.7912]], "relaxed_in": "r²SCAN+rVV10", "starting_structure": "a guess, made by putting other elements into another crystal's structure, with its cell estimated from like compounds, by learned potentials and a fit to DFT's volumes"}, "values": {"sites": {"Sn": {"isomer_shift_mm_per_s": 1.26, "quadrupole_splitting_mm_per_s": 0.13, "Vzz_1e21_V_per_m2": -1.52, "asymmetry": 0, "Vzz_axis": "along c"}}}, "ground_state": {"method": "r²SCAN+rVV10", "program": "dft", "energy_above_hull_meV_per_atom": 0, "magnetic_order": "none"}, "notes_on_the_results": {"notes": ["By Löwdin's projections, Sn's valence shell holds 1.20 s and 1.96 p electrons, of which the p orbital along the axis of Vzz holds 0.65 electrons, and the two across it 0.65 each on average. These counts move charge from anions to cations, so they compare only between sites with like neighbours, and to about 0.03 electron. In our tests an imbalance of under 0.2 electron followed the gradient poorly. In a few test crystals an s electron was worth about +3.6 mm/s of shift, and a p electron −0.4.", "The remaining notes are on the crystal's structure and ground state.", "At its size, the gap in r²SCAN+rVV10 is typically 20 to 40% too narrow, by our tests, and can be under half the real one."]}, "run_times": {"this_property": ["r²SCAN+rVV10 single point with electric field gradients (11 atoms, 144 k-points): 27 s on 4 vCPUs (Intel Xeon).", "r²SCAN+rVV10 single point (11 atoms, 144 k-points): 28 s on 4 vCPUs (Intel Xeon).", "Together these used 3.7 vCPU-minutes."]}}